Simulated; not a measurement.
{"formula": "BaPdTe", "space_group": "I4_1md", "property": "point defect", "of": {"defect": "N on Te's site"}, "method": {"name": "HSE06 supercell at one k-point, with the atoms held where r²SCAN+rVV10 left them after a search in PBEsol, and corrected for its size", "program": "VASP 6.6.1, with our DFT code for the band gap and the permittivities, and pydefect 0.10.1 for the correction"}, "notes": ["Charges from +1 to −1 were calculated, in a supercell of 54 atoms whose images lie 12.8 Å apart. There, at one mean-value k-point, away from Γ, VASP relaxed 14 defect structures with PBEsol, and then, with r²SCAN+rVV10, the best at each charge that the defect held. A relaxation stops, often at its first step in the second functional, once it is predicted to gain under 4 meV more in the first or 8 meV in the second, and that gain is counted. One that runs out of steps may have up to 50 meV left. The size correction (after Kumagai and Oba) uses a static permittivity of 16.5 to 17.1 by axis.", "VASP then ran HSE06 on three of the defect's structures and on the perfect cell, with the atoms held. Those are the states that were stable in r²SCAN or might become so, and the hybrid hasn't tested any other charge. The valence-band top is the perfect cell's highest level, moved by r²SCAN's step from its k-point to the true top, and the gap of 1.1 eV is HSE06's by our DFT code. These values leave out spin–orbit coupling, which hardly changes the ground state's gap.", "Only the nearest neighbours are listed, so longer bonds may be left out.", "The remaining notes are on the crystal's structure and ground state.", "Without spin–orbit coupling, a narrow gap in r²SCAN+rVV10 of a compound of Sb, Te, Hg or Tl can be too wide as well as too narrow."], "caution": "Some of these results are doubtful; see the notes after them.", "values": {"host_band_gap_eV": 1.07, "stable_charges": [0, -1], "transition_levels": [{"charges": "0/-1", "above_valence_band_eV": 0.61, "below_conduction_band_eV": 0.47}]}, "structure": {"cell": {"a": 4.625, "c": 16.292}, "sites": [["Ba", "4a", 0, 0, 0], ["Pd", "4a", 0, 0, 0.4178], ["Te", "4a", 0, 0, 0.584]], "relaxed_in": "r²SCAN+rVV10", "starting_structure": "a calculated one from the Alexandria database"}, "ground_state": {"method": "r²SCAN+rVV10", "program": "our DFT code", "energy_above_hull_meV_per_atom": 60, "magnetic_order": "none"}, "notes_on_the_results": {"notes": ["A carrier is widely spread in the hybrid. In so small a cell its exchange with itself and the size correction then make its level too deep, so that isn't settled.", "A charge of +1 isn't counted, since its last carriers are probably the band's own, which only so small a cell holds near the defect.", "As the Fermi level rises through the gap, the defect's charge seems to go from +1 to 0, then −1. (+1/0) isn't settled, and came out 0.23 eV above the valence-band top and 0.84 eV below the conduction-band bottom. (0/−1) lies 0.61 eV above the valence-band top and 0.47 eV below the conduction-band bottom.", "Counting from the valence-band top, the study from r²SCAN+rVV10's energies, in the same gap, has (0/−1) at 0.65 eV.", "At a charge of −1, it has 3 Pd at 2.05 Å, where Te had 3 Pd at 2.69 Å, and lies 0.7 Å off the site, and 3 Pd atoms have moved 0.9 to 1.1 Å towards the defect's site. At a charge of 0, with one unpaired electron and 78% of the atoms' spin on one N and three Pd, it has 3 Pd at 1.94 to 2.07 Å, where Te had 3 Pd at 2.69 Å, and lies 0.8 Å off the site, and one Pd atom has moved 1.6 Å towards the defect's site. At a charge of +1, it has 3 Pd at 1.93 to 2.04 Å, where Te had 3 Pd at 2.69 Å, and lies 0.9 Å off the site, and one Pd atom has moved 1.7 Å towards the defect's site.", "At a charge of +1 a carrier has a wide orbital, which in so small a cell gains up to 0.08 eV too much by exchange with itself, so it may be bound that much less.", "The remaining notes are on the crystal's structure and ground state.", "Another structure of this formula, one from Alexandria in space group P6_3/mmc, lies 11 meV per atom below the crystal."], "on_the_method": {"known_error": "Only two deep acceptors' levels were checked, which were 0.06 and 0.13 eV deeper than measured."}}, "run_times": {"this_property": ["Our DFT code, r²SCAN single point, 2 runs (6 atoms): 8 s (75 k-points) and 12 s (243 k-points) on 4 vCPUs (AMD EPYC).", "Our DFT code, r²SCAN single point with band energies, 3 runs (6 atoms, 147 k-points): from 10 s (bands at 9 k-points) to 23 s (bands at 87 k-points) on 4 vCPUs, summing to 43 s.", "Our DFT code, HSE06 single point with band energies (6 atoms, 147 k-points, bands at 5 k-points): 2.5 min on 16 vCPUs (AMD EPYC).", "Our DFT code, HSE06 single point (6 atoms, 147 k-points): 64 s on 16 vCPUs (Intel Xeon).", "Our DFT code, r²SCAN DFPT Γ-point phonons, permittivity and Born charges with their ground state (6 atoms, 243 k-points, further k-points of its own for the field's response): 82 s on 16 vCPUs (AMD EPYC).", "pydefect, finite-size charge corrections, 14 runs: 1 to 3 s each on 4 vCPUs, summing to 25 s.", "Its runs, timed or not, include those on the perfect crystal, and the semilocal search for the defect's structures."]}}